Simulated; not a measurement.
{"formula": "Ra2CuCl6", "space_group": "P2_1/c", "property": "magnetic ground state among collinear orders", "method": {"name": "r²SCAN+U+rVV10 (U = 3 eV on Cu)", "program": "dft", "known_error": "It can choose the wrong order, or give one to a crystal that really has none, and on three antiferromagnets of divalent Cu in our tests, r²SCAN with a U made the strongest coupling 1.3 to 1.9 times the measured one."}, "notes": ["The moments are spins alone, and a site's is that within a sphere whose radius is about 0.4 of its atom's shortest bond.", "A label such as Cl1 counts that element's sites, in the structure's order.", "The values with spin–orbit coupling rest on a further run, with no atom moved and the spins started along c. All the others leave it out.", "Nearly all the compounds of Ra from which the hull is built are copies of like elements' compounds, so a missing competing phase is likelier than usual.", "In our tests on five chlorides and bromides, the gap in r²SCAN with a U was up to 1.5 eV too narrow."], "caution": "Some of these results are doubtful; see the notes after them.", "values": {"magnetic_order": "ferromagnetic", "kind_of_order_is_decided_in_this_method": false, "net_moment_μB_per_formula_unit": 1.0, "magnetisation_T": 0.045, "site_moments_μB": {"Cu": 0.6, "Cl1": 0.08, "Cl3": 0.08}, "with_spin_orbit": {"sizes_of_spin_moments_μB": {"Cu": 0.6}, "net_spin_moment_μB_per_formula_unit": 1.0}, "without_it_on_the_same_k_points": {"sizes_of_spin_moments_μB": {"Cu": 0.6}, "net_spin_moment_μB_per_formula_unit": 1.0}, "list_of_orders": [{"order": "spins opposed in all of the Cu–Cu pairs at 6.50 Å and all at 7.09 Å", "energy_meV_per_magnetic_atom": 0.0}, {"order": "parallel spins", "energy_meV_per_magnetic_atom": 0}, {"order": "spins opposed in none of the Cu–Cu pairs at 6.50 Å and half at 7.09 Å", "energy_meV_per_magnetic_atom": 0.1}, {"order": "spins opposed in all of the Cu–Cu pairs at 6.50 Å and half at 7.09 Å", "energy_meV_per_magnetic_atom": 0.1}]}, "structure": {"cell": {"a": 6.495, "b": 8.265, "c": 11.519, "beta": 122.95}, "sites": [["Ra", "4e", 0.2878, 0.107, 0.7361], ["Cu", "2a", 0, 0, 0], ["Cl", "4e", 0.1646, 0.0093, 0.2341], ["Cl", "4e", 0.2262, 0.692, 0.0448], ["Cl", "4e", 0.3352, 0.1478, 0.033]], "relaxed_in": "r²SCAN+U+rVV10 (U = 3 eV on Cu)", "starting_structure": "a guess, made by putting other elements into another crystal's structure, with its cell estimated from like compounds, by learned potentials and a fit to DFT's volumes"}, "ground_state": {"method": "r²SCAN+U+rVV10", "program": "dft", "energy_above_hull_meV_per_atom": 12}, "notes_on_the_results": {"notes": ["A second start reached a lower form with another magnetic state, so the kind of order isn't decided.", "By their coarse meshes of k-points, the list's energies can be several meV off.", "The lowest orders that were compared lie within 1 meV per magnetic atom of each other, so in this method the crystal would order only below about 10 K, if at all, unless other pairs of spins couple more strongly.", "Started from a learned potential's guess instead, DFT relaxes the crystal into another form, with space group I4/mmm and 25.40 Å³ per atom, which is 11 meV per atom lower, and which the energy above the hull doesn't count. That form is antiferromagnetic, with moments of up to 0.59 μB within atomic spheres.", "The magnetic order is undecided, since the lowest states are too close to rank with confidence. One of them has opposed spins and no net moment, and the values are for another.", "This is the lowest state found from seven collinear starts. The list's distances and energies, per Cu, are from rougher runs with fewer k-points, on the structure relaxed from parallel spins. The list leaves out further states, from +0.1 up.", "The electrons with a U may settle in several states, and this is the lowest that a search found in this cell."]}}